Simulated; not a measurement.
{"molecule": "ZrCp(NMe2)3", "what": "How (cyclopentadienyl)tris(dimethylamido)zirconium ionises, takes up an electron and breaks into ions, in the gas", "formula": "C11H23N3Zr", "ligands": {"Cp": "cyclopentadienyl", "NMe2": "dimethylamido"}, "about": "Each species is calculated as one molecule in vacuum, in its lowest form found. Molecules are chosen to fill series, and some have never been made.", "series": ["The ions of MCp(NMe2)3, in the gas", "The ions of Zr(NMe2)3X, in the gas", "The ions of ZrCpX3, in the gas", "The ions of ZrCp(NMe2)ₙ, in the gas", "Ions by the loss of Cp from MCp(NMe2)3, in the gas", "Ions by the loss of X from Zr(NMe2)3X, in the gas", "Ions by the loss of Cp from ZrCpX3, in the gas", "Ions by the loss of Cp from ZrCp(NMe2)ₙ, in the gas", "Ions by the loss of NMe2 from MCp(NMe2)3, in the gas", "Ions by the loss of NMe2 from Zr(NMe2)3X, in the gas", "Ions by the loss of X from ZrCpX3, in the gas", "Ions by the loss of NMe2 from ZrCp(NMe2)ₙ, in the gas"], "method": {"program": "PySCF 2.15.1, with density fitting. Our own code converges most of its orbitals, by direct minimisation, moves the atoms, and does some of its sums in a faster order.", "structures": "Relaxed in ωB97X-D3(BJ) and def2-TZVP (def2-SVP on C and H past 12 atoms), with core potentials beyond Kr, and with diffuse s and p functions for an anion. Differences of its forces gave the harmonic vibrations. Hirshfeld's charges and spins rest on spherical, spin-restricted Hartree–Fock atoms in their ground configurations, with fractional fillings.", "search": "A neutral's shapes, conformers and spins were searched with the learned potential OrbMol-v2, and then with DFT. Each ion was relaxed in its likely spins, first in def2-SVP, from the neutral's structure, from forms that the potential proposed and, with up to 8 atoms, from stretched and bent ones. NMe2⁺ also started with a hydrogen moved on to the radical's N, O or S. An ion is given in the lowest form that any start reached, even if its bonds changed. Other isomers weren't searched for, and may lie lower.", "energies": "Differences of single points on those structures, with all electrons and scalar relativity (X2C), in x2c-TZVPPall with diffuse s, p and d functions (on H, x2c-TZVPall with a diffuse s). Each electronic state is the lowest found in ωB97X-D3(BJ), and the other methods start from it. Open shells are unrestricted, and so is a singlet where that was found to lower it. The main method is ωB97M-V, whose VV10 term is added after convergence, and B2GP-PLYP is a double hybrid. Each species has the spin that is lowest in ωB97M-V, unless all three other functionals put another lower. PBE0, and r²SCAN more so, tend to spread a hole or an extra electron too widely, which makes such ions too stable. An anion counts only if it holds its electron, in ωB97M-V and at its own structure, since the energy of one that doesn't depends on the basis.", "shared_terms": "Every method's value includes the same spin–orbit shift, from two-component X2C with Boettger's screening, in a split-valence basis, with 30% exact and 70% non-collinear Slater exchange, whose spin part is scaled where a transition metal's spin would otherwise change. In tests that scaling itself lowered a state by up to 0.14 eV (2% of an ionisation energy), and which states had it isn't recorded. The shift can also miss much of a degenerate level's lowering, which matters most in small radicals of heavy metals. Adiabatic values and thresholds are for 0 K, with the same unscaled zero-point energies. Vertical ones have none. An affinity is positive where the anion lies below the neutral.", "neutrals_whose_search_was_refined_in_PBE0-D3(BJ)_in_dft": ["ZrCp(NMe2)3", "Zr(NMe2)3", "Cp", "ZrCp(NMe2)2", "NMe2"]}, "checks_against_measurements": ["On 24 measured vertical ionisation energies of transition metals' compounds (d⁰ and d¹⁰ halides and oxides, metallocenes and two carbonyls), ωB97M-V is off by a mean of 0.22 eV (2.3%), which passes the limit of 5% that was set beforehand, as do its trends. It had no case like this one, so this counts as unchecked.", "On 23 measured adiabatic ionisation energies of transition metals' compounds (small oxides, carbonyls, Cp compounds and three monofluorides), ωB97M-V is off by a mean of 0.22 eV (2.9%), which passes the limit of 5% that was set beforehand, as do its trends. It had no case like this one, so this counts as unchecked.", "On 36 measured adiabatic electron affinities of transition metals' compounds (mostly oxides and carbonyls, with only two halides), ωB97M-V is off by a mean of 0.20 eV (9.8%), which passes the limit of 12% that was set beforehand, as do its trends. It had no case like this one, so this counts as unchecked.", "On 14 measured vertical detachment energies (two thirds of them of metal halides' closed-shell anions), ωB97M-V is off by a mean of 0.13 eV (2.7%), but that is too few to judge. It gave no value for 1 more. Its mean signed error is -2.0%, and its largest is 0.22 eV. Its differences between related molecules are 17% off, and 5 of the 5 that are clearly not zero have the right sign. The other methods' mean errors are PBE0-D3(BJ) 11.1% on 14, r²SCAN-D4 15.0% on 14, B2GP-PLYP-D3(BJ) 5.4% on 14, CCSD(T) 1.2% on 14.", "On 16 measured thresholds of dissociative ionisation (of halomethanes, three hydrides and three carbonyls), ωB97M-V is off by a mean of 0.25 eV (2.1%), which passes the limit of 3% that was set beforehand, as do its trends. It had no case like this one, so this counts as unchecked.", "Vertical affinities and the other thresholds have no check of their own."], "check_of_the_search": "120 of these molecules, of up to 25 atoms, were drawn at random and calculated again from other starts, with twice the search. Of 63 main-group ones, 59 kept their ionisation energies and adiabatic affinity within 0.05 eV (about 0.5% of an ionisation energy), and in 1 a value changed by over 0.2 eV or only one search found the ion. Of 57 with a transition metal, 54 kept their ionisation energies and adiabatic affinity within 0.05 eV (about 0.5% of an ionisation energy), and in none a value changed by over 0.2 eV or only one search found the ion.", "check_in_a_second_code": "Psi4 1.11 repeated ωB97M-V's single points for 56 small molecules drawn at random, from its own first guess and with no search for the electronic state. Of 99 adiabatic ionisation energies and affinities, 88 agree within 0.02 eV (about 0.2% of an ionisation energy, or 1% of an affinity), and 9 differ by over 0.1 eV. In 8 of those Psi4's total energies are the higher, as they would be if it stopped in a higher state. The median difference is 0.3 meV. ", "doubts": ["Some of these results are doubtful; see the notes after them."], "ionisation": {"vertical_ionisation_energy": {"eV": {"ωB97M-V": 7.15, "PBE0-D3(BJ)": 6.77, "r²SCAN-D4": 6.54, "B2GP-PLYP-D3(BJ)": 7.07}, "agreement": "They agree on its sign, and span 0.61 eV (9% of ωB97M-V's).", "of_which_eV": {"spin–orbit": 0.0}}, "adiabatic_ionisation_energy": {"eV": {"ωB97M-V": 6.67, "PBE0-D3(BJ)": 6.48, "r²SCAN-D4": 6.37, "B2GP-PLYP-D3(BJ)": 6.62}, "agreement": "They agree on its sign, and span 0.30 eV (4% of ωB97M-V's).", "of_which_eV": {"zero-point": 0.01, "spin–orbit": 0.0}}, "the_ion's_relaxation_from_the_neutral's_structure_in_ωB97M-V_eV": -0.49, "the_orbital_that_is_emptied_in_ωB97M-V": {"percent_on": {"N 2p": 71, "H 1s": 16, "C 2p": 8}, "rms_radius_Å": 2.1, "without_that_electron_it_is_a": "doublet"}}, "attachment": {"adiabatic_electron_affinity": {"eV": {"ωB97M-V": -0.18, "PBE0-D3(BJ)": -0.15, "r²SCAN-D4": -0.12, "B2GP-PLYP-D3(BJ)": -0.33}, "agreement": "They agree on its sign, and span 0.21 eV (117% of ωB97M-V's).", "of_which_eV": {"zero-point": 0.17, "spin–orbit": 0.0}}, "anion's_vertical_detachment_energy": {"eV": {"ωB97M-V": 0.39, "PBE0-D3(BJ)": 0.39, "r²SCAN-D4": 0.4, "B2GP-PLYP-D3(BJ)": 0.24}, "agreement": "They agree on its sign, and span 0.16 eV (41% of ωB97M-V's).", "of_which_eV": {"spin–orbit": 0.0}}, "the_extra_electron's_orbital_in_the_relaxed_anion_in_ωB97M-V": {"percent_on": {"Zr 4d": 77, "C 2p": 14}, "rms_radius_Å": 1.8, "without_that_electron_it_is_a": "singlet"}, "notes": ["At the neutral's structure, ZrCp(NMe2)3⁻ isn't bound in these calculations, so no vertical affinity is given.", "In ωB97M-V the anion lies above the neutral and a free electron, so it's at best metastable."]}, "breaking": {"a_threshold_is": "The least energy that an electron has to bring, for two parts at rest in their lowest forms. An ion can appear later than that, since no barrier or rate of breaking is calculated, and attachment happens only at the molecule's resonances, which aren't calculated either. A negative threshold means that the step gives out energy. To break a bond into neutrals or an ion pair, an electron usually has to excite the molecule first, which can take several eV more than the energy given. Only the breaks that are listed were calculated, and another, such as one within a ligand or the loss of H2 or HX, may need less.", "breaks": [{"parts": [{"species": "Zr(NMe2)3", "name": "tris(dimethylamido)zirconium", "spins": {"Zr(NMe2)3": "doublet", "Zr(NMe2)3⁺": "singlet", "Zr(NMe2)3⁻": "singlet"}, "in_ωB97M-V_eV": {"adiabatic ionisation energy": 5.17, "adiabatic electron affinity": 0.08}}, {"species": "Cp", "name": "cyclopentadienyl radical", "spins": {"Cp": "doublet", "Cp⁺": "triplet", "Cp⁻": "singlet"}, "in_ωB97M-V_eV": {"adiabatic ionisation energy": 8.32, "adiabatic electron affinity": 1.78}}], "thresholds": [{"bond dissociation energy at 0 K": "ZrCp(NMe2)3 → Zr(NMe2)3 + Cp", "eV": {"ωB97M-V": 4.2, "PBE0-D3(BJ)": 4.01, "r²SCAN-D4": 3.87, "B2GP-PLYP-D3(BJ)": 4.31}, "agreement": "They agree on its sign, and span 0.44 eV (10% of ωB97M-V's).", "of_which_eV": {"zero-point": -0.19, "spin–orbit": 0.0}}, {"dissociative ionisation": "e⁻ + ZrCp(NMe2)3 → Zr(NMe2)3⁺ + Cp + 2 e⁻", "eV": {"ωB97M-V": 9.36, "PBE0-D3(BJ)": 9.15, "r²SCAN-D4": 9.02, "B2GP-PLYP-D3(BJ)": 9.38}, "agreement": "They agree on its sign, and span 0.36 eV (4% of ωB97M-V's).", "of_which_eV": {"zero-point": -0.12, "spin–orbit": 0.0}, "dissociation_energy_of_ZrCp(NMe2)3⁺_into_these_in_ωB97M-V_eV": 2.69}, {"dissociative ionisation": "e⁻ + ZrCp(NMe2)3 → Zr(NMe2)3 + Cp⁺ + 2 e⁻", "eV": {"ωB97M-V": 12.51, "PBE0-D3(BJ)": 12.25, "r²SCAN-D4": 12.07, "B2GP-PLYP-D3(BJ)": 12.5}, "agreement": "They agree on its sign, and span 0.44 eV (4% of ωB97M-V's).", "of_which_eV": {"zero-point": -0.11, "spin–orbit": 0.0}, "dissociation_energy_of_ZrCp(NMe2)3⁺_into_these_in_ωB97M-V_eV": 5.84}, {"dissociative attachment": "e⁻ + ZrCp(NMe2)3 → Zr(NMe2)3⁻ + Cp", "eV": {"ωB97M-V": 4.12, "PBE0-D3(BJ)": 3.93, "r²SCAN-D4": 3.81, "B2GP-PLYP-D3(BJ)": 4.11}, "agreement": "They agree on its sign, and span 0.31 eV (8% of ωB97M-V's).", "of_which_eV": {"zero-point": -0.28, "spin–orbit": 0.0}, "dissociation_energy_of_ZrCp(NMe2)3⁻_into_these_in_ωB97M-V_eV": 3.94}, {"dissociative attachment": "e⁻ + ZrCp(NMe2)3 → Zr(NMe2)3 + Cp⁻", "eV": {"ωB97M-V": 2.41, "PBE0-D3(BJ)": 2.28, "r²SCAN-D4": 2.18, "B2GP-PLYP-D3(BJ)": 2.48}, "agreement": "They agree on its sign, and span 0.30 eV (12% of ωB97M-V's).", "of_which_eV": {"zero-point": -0.19, "spin–orbit": 0.0}, "dissociation_energy_of_ZrCp(NMe2)3⁻_into_these_in_ωB97M-V_eV": 2.23}, {"ion pair": "e⁻ + ZrCp(NMe2)3 → Zr(NMe2)3⁺ + Cp⁻ + e⁻", "eV": {"ωB97M-V": 7.58, "PBE0-D3(BJ)": 7.42, "r²SCAN-D4": 7.33, "B2GP-PLYP-D3(BJ)": 7.54}, "agreement": "They agree on its sign, and span 0.25 eV (3% of ωB97M-V's).", "of_which_eV": {"zero-point": -0.11, "spin–orbit": 0.0}}]}, {"parts": [{"species": "ZrCp(NMe2)2", "name": "(cyclopentadienyl)bis(dimethylamido)zirconium", "spins": {"ZrCp(NMe2)2": "doublet", "ZrCp(NMe2)2⁺": "singlet", "ZrCp(NMe2)2⁻": "singlet"}, "in_ωB97M-V_eV": {"adiabatic ionisation energy": 5.26, "adiabatic electron affinity": -0.01}}, {"species": "NMe2", "name": "dimethylaminyl radical", "spins": {"NMe2": "doublet", "NMe2⁺": "singlet", "NMe2⁻": "singlet"}, "in_ωB97M-V_eV": {"adiabatic ionisation energy, to NMe2⁺ (rearranged)": 5.76, "adiabatic electron affinity": 0.47}, "notes": ["NMe2⁺ has 1 stretched or broken C–H bond (1.97 Å) and 1 new N–H contact at a bonding distance (1.02 Å).", "In the search's def2-SVP, the lowest form with the neutral's bonds is a triplet 3.2 eV higher, which may not be a minimum."]}], "thresholds": [{"bond dissociation energy at 0 K": "ZrCp(NMe2)3 → ZrCp(NMe2)2 + NMe2", "eV": {"ωB97M-V": 3.54, "PBE0-D3(BJ)": 3.41, "r²SCAN-D4": 3.33, "B2GP-PLYP-D3(BJ)": 3.67}, "agreement": "They agree on its sign, and span 0.34 eV (10% of ωB97M-V's).", "of_which_eV": {"zero-point": -0.13, "spin–orbit": 0.0}}, {"dissociative ionisation": "e⁻ + ZrCp(NMe2)3 → ZrCp(NMe2)2⁺ + NMe2 + 2 e⁻", "eV": {"ωB97M-V": 8.8, "PBE0-D3(BJ)": 8.62, "r²SCAN-D4": 8.56, "B2GP-PLYP-D3(BJ)": 8.81}, "agreement": "They agree on its sign, and span 0.25 eV (3% of ωB97M-V's).", "of_which_eV": {"zero-point": -0.06, "spin–orbit": 0.0}, "dissociation_energy_of_ZrCp(NMe2)3⁺_into_these_in_ωB97M-V_eV": 2.13}, {"dissociative ionisation": "e⁻ + ZrCp(NMe2)3 → ZrCp(NMe2)2 + NMe2⁺ (rearranged) + 2 e⁻", "eV": {"ωB97M-V": 9.3, "PBE0-D3(BJ)": 9.3, "r²SCAN-D4": 9.32, "B2GP-PLYP-D3(BJ)": 9.41}, "agreement": "They agree on its sign, and span 0.11 eV (1% of ωB97M-V's).", "of_which_eV": {"zero-point": 0.02, "spin–orbit": 0.0}, "dissociation_energy_of_ZrCp(NMe2)3⁺_into_these_in_ωB97M-V_eV": 2.63}, {"dissociative attachment": "e⁻ + ZrCp(NMe2)3 → ZrCp(NMe2)2⁻ + NMe2", "eV": {"ωB97M-V": 3.55, "PBE0-D3(BJ)": 3.41, "r²SCAN-D4": 3.29, "B2GP-PLYP-D3(BJ)": 3.56}, "agreement": "They agree on its sign, and span 0.27 eV (8% of ωB97M-V's).", "of_which_eV": {"zero-point": -0.24, "spin–orbit": 0.0}, "dissociation_energy_of_ZrCp(NMe2)3⁻_into_these_in_ωB97M-V_eV": 3.37}, {"dissociative attachment": "e⁻ + ZrCp(NMe2)3 → ZrCp(NMe2)2 + NMe2⁻", "eV": {"ωB97M-V": 3.07, "PBE0-D3(BJ)": 3.01, "r²SCAN-D4": 2.93, "B2GP-PLYP-D3(BJ)": 3.21}, "agreement": "They agree on its sign, and span 0.28 eV (9% of ωB97M-V's).", "of_which_eV": {"zero-point": -0.21, "spin–orbit": 0.0}, "dissociation_energy_of_ZrCp(NMe2)3⁻_into_these_in_ωB97M-V_eV": 2.89}, {"ion pair": "e⁻ + ZrCp(NMe2)3 → ZrCp(NMe2)2⁺ + NMe2⁻ + e⁻", "eV": {"ωB97M-V": 8.34, "PBE0-D3(BJ)": 8.22, "r²SCAN-D4": 8.15, "B2GP-PLYP-D3(BJ)": 8.35}, "agreement": "They agree on its sign, and span 0.20 eV (2% of ωB97M-V's).", "of_which_eV": {"zero-point": -0.13, "spin–orbit": 0.0}}]}], "notes": ["In ωB97M-V the lowest dissociative ionisation here is e⁻ + ZrCp(NMe2)3 → ZrCp(NMe2)2⁺ + NMe2 + 2 e⁻, at 8.80 eV. It's the lowest in the other methods too.", "In ωB97M-V the lowest dissociative attachment here is e⁻ + ZrCp(NMe2)3 → Zr(NMe2)3 + Cp⁻, at 2.41 eV. It's the lowest in the other methods too."]}, "structures": [{"species": "ZrCp(NMe2)3", "spin": "singlet", "in_ωB97X-D3(BJ)": {"parts": [{"part": "Zr", "count": 1, "Hirshfeld_charge_e": 0.59}, {"part": "Cp", "count": 1, "distances_Å": {"Zr–C": [2.515, 2.54, 2.543, 2.555, 2.559]}, "Hirshfeld_charge_e": -0.06}, {"part": "NMe2", "count": 2, "distances_Å": {"Zr–N": 2.046}, "Hirshfeld_charge_e": -0.16}, {"part": "NMe2", "count": 1, "distances_Å": {"Zr–N": 2.062}, "Hirshfeld_charge_e": -0.2}], "angles_degrees": {"Cp–Zr–N": [110, 115, 116], "N–Zr–N": [104, 105]}, "zero_point_energy_eV": 9.007, "atoms_Å": "Zr 0.000 0.000 0.000; C -0.817 2.374 0.496; C -0.698 1.721 1.754; C -1.658 0.685 1.803; C -2.354 0.678 0.567; C -1.842 1.733 -0.234; H -0.213 3.212 0.148; H 0.010 1.971 2.545; H -1.811 -0.010 2.629; H -3.155 -0.005 0.282; H -2.168 1.983 -1.243; C 2.808 -0.085 -0.577; N 1.887 0.778 0.150; C 2.559 1.942 0.674; H 3.266 0.432 -1.443; H 3.629 -0.446 0.074; H 2.289 -0.976 -0.971; H 3.010 2.555 -0.133; H 3.380 1.662 1.364; H 1.863 2.583 1.232; C -0.621 -1.697 -2.604; N -0.231 -0.444 -2.001; C -0.091 0.621 -2.970; H -1.605 -1.633 -3.113; H 0.115 -2.032 -3.364; H -0.687 -2.488 -1.841; H 0.657 0.371 -3.750; H -1.044 0.853 -3.491; H 0.254 1.549 -2.481; C 1.171 -2.361 1.717; N 0.089 -1.833 0.913; C -1.105 -2.646 0.995; H 1.470 -3.375 1.385; H 0.890 -2.438 2.788; H 2.054 -1.708 1.651; H -0.930 -3.673 0.620; H -1.485 -2.733 2.034; H -1.916 -2.217 0.381"}}, {"species": "ZrCp(NMe2)3⁺", "spin": "doublet", "⟨S²⟩_in_ωB97M-V": 0.76, "starts_relaxed": {"by the learned potential": 36, "by DFT": 3}, "in_ωB97X-D3(BJ)": {"parts": [{"part": "Zr", "count": 1, "Hirshfeld_charge_e": 0.59, "Hirshfeld_spin": -0.01}, {"part": "Cp", "count": 1, "distances_Å": {"Zr–C": [2.469, 2.481, 2.486, 2.517, 2.531]}, "Hirshfeld_charge_e": 0.11, "Hirshfeld_spin": 0.05}, {"part": "NMe2", "count": 1, "distances_Å": {"Zr–N": 1.997}, "Hirshfeld_charge_e": -0.01, "Hirshfeld_spin": 0.01}, {"part": "NMe2", "count": 1, "distances_Å": {"Zr–N": 2.27}, "Hirshfeld_charge_e": 0.36, "Hirshfeld_spin": 0.92}, {"part": "NMe2", "count": 1, "distances_Å": {"Zr–N": 2.028}, "Hirshfeld_charge_e": -0.06, "Hirshfeld_spin": 0.03}], "angles_degrees": {"Cp–Zr–N": [107, 110, 120], "N–Zr–N": [103, 104, 111]}, "zero_point_energy_eV": 9.022, "atoms_Å": "Zr 0.000 0.000 0.000; C -1.025 2.299 0.261; C -0.904 1.715 1.547; C -1.777 0.592 1.609; C -2.415 0.471 0.353; C -1.944 1.523 -0.485; H -0.492 3.180 -0.098; H -0.272 2.074 2.361; H -1.925 -0.058 2.472; H -3.157 -0.280 0.079; H -2.274 1.725 -1.504; C 2.656 0.048 -0.628; N 1.745 0.972 0.041; C 2.389 2.202 0.455; H 3.068 0.478 -1.559; H 3.497 -0.255 0.019; H 2.133 -0.891 -0.917; H 2.794 2.755 -0.412; H 3.228 1.996 1.143; H 1.675 2.853 0.976; C -1.173 -1.452 -2.712; N -0.340 -0.391 -2.211; C 0.244 0.458 -3.218; H -2.044 -1.025 -3.243; H -0.614 -2.062 -3.444; H -1.522 -2.097 -1.895; H 0.963 -0.128 -3.821; H -0.533 0.828 -3.911; H 0.767 1.306 -2.755; C 1.352 -2.415 1.435; N 0.168 -1.862 0.787; C -0.981 -2.743 0.946; H 1.662 -3.364 0.961; H 1.156 -2.621 2.503; H 2.197 -1.713 1.385; H -0.798 -3.725 0.472; H -1.211 -2.923 2.012; H -1.881 -2.313 0.479"}}, {"species": "ZrCp(NMe2)3⁻", "spin": "doublet", "⟨S²⟩_in_ωB97M-V": 0.75, "starts_relaxed": {"by the learned potential": 36, "by DFT": 2}, "in_ωB97X-D3(BJ)": {"parts": [{"part": "Zr", "count": 1, "Hirshfeld_charge_e": 0.51, "Hirshfeld_spin": 0.66}, {"part": "Cp", "count": 1, "distances_Å": {"Zr–C": [2.478, 2.479, 2.558, 2.594, 2.631]}, "Hirshfeld_charge_e": -0.38, "Hirshfeld_spin": 0.19}, {"part": "NMe2", "count": 3, "distances_Å": {"Zr–N": 2.139}, "Hirshfeld_charge_e": -0.38, "Hirshfeld_spin": 0.06}], "angles_degrees": {"Cp–Zr–N": [108, 112, 133], "N–Zr–N": [94, 97, 111]}, "zero_point_energy_eV": 8.835, "atoms_Å": "Zr 0.000 0.000 0.000; C -1.085 2.070 0.823; C -1.180 1.182 1.937; C -2.080 0.142 1.605; C -2.553 0.353 0.292; C -1.930 1.544 -0.200; H -0.532 3.010 0.792; H -0.627 1.268 2.875; H -2.314 -0.716 2.238; H -3.254 -0.280 -0.254; H -2.082 1.978 -1.190; C 3.053 -0.513 -0.498; N 2.086 0.469 -0.073; C 2.707 1.746 0.139; H 3.541 -0.243 -1.465; H 3.879 -0.649 0.241; H 2.565 -1.491 -0.633; H 3.189 2.156 -0.783; H 3.513 1.714 0.912; H 1.963 2.489 0.474; C -1.303 -1.171 -2.679; N -0.253 -0.396 -2.085; C 0.274 0.567 -3.017; H -2.181 -0.552 -2.994; H -0.967 -1.716 -3.594; H -1.678 -1.926 -1.968; H 0.695 0.087 -3.932; H -0.493 1.297 -3.378; H 1.090 1.146 -2.550; C 1.144 -1.842 2.254; N 0.313 -1.822 1.080; C -0.585 -2.940 1.063; H 1.758 -2.772 2.329; H 0.557 -1.783 3.205; H 1.843 -0.989 2.241; H -0.050 -3.920 1.053; H -1.266 -2.972 1.951; H -1.226 -2.908 0.165"}}], "notes_on_the_results": {"doubts": ["The triplet of ZrCp(NMe2)2⁻ lies too close to its singlet to be sure of its spin."]}, "run_times": ["ωB97X-D3(BJ) relaxations of a neutral species, with its vibrations, and its single points in four functionals and with spin–orbit coupling, and its ions at that structure, its Hartree–Fock orbitals and its dipole in small fields, in PySCF (38 atoms): 2,450 s on 32 vCPUs (AMD EPYC).", "search over the ions' shapes, conformers and spins, with the learned potential OrbMol-v2, 5 runs (9 to 38 atoms): 28 to 976 s each on 4 vCPUs (AMD EPYC).", "ωB97X-D3(BJ) relaxations of a cation, with its vibrations, and its single points in four functionals and with spin–orbit coupling, in PySCF (38 atoms): 3,755 s on 32 vCPUs (AMD EPYC).", "ωB97X-D3(BJ) relaxations of an anion, with its vibrations, and its single points in four functionals and with spin–orbit coupling, in PySCF (38 atoms): 5,368 s on 32 vCPUs (AMD EPYC).", "ωB97X-D3(BJ) relaxations of a neutral species, with its vibrations, and its single points in four functionals and with spin–orbit coupling, and its ions at that structure, its Hartree–Fock orbitals and its dipole in small fields, in PySCF, 2 runs (28 to 29 atoms): 2,903 to 4,393 s each on 16 vCPUs (AMD EPYC).", "ωB97X-D3(BJ) relaxations of a cation, with its vibrations, and its single points in four functionals and with spin–orbit coupling, in PySCF, 2 runs (28 to 29 atoms): 1,220 to 2,682 s each on 16 vCPUs (AMD EPYC).", "ωB97X-D3(BJ) relaxations of an anion, with its vibrations, and its single points in four functionals and with spin–orbit coupling, in PySCF, 2 runs (28 to 29 atoms): 2,482 to 3,445 s each on 16 vCPUs (AMD EPYC).", "ωB97X-D3(BJ) relaxations of a neutral species, with its vibrations, and its single points in four functionals and with spin–orbit coupling, and its ions at that structure, its Hartree–Fock orbitals and its dipole in small fields, in PySCF, 2 runs (9 to 10 atoms): 333 to 519 s each on 4 vCPUs (AMD EPYC).", "ωB97X-D3(BJ) relaxations of a cation, with its vibrations, and its single points in four functionals and with spin–orbit coupling, in PySCF, 2 runs (9 to 10 atoms): 185 to 537 s each on 4 vCPUs (AMD EPYC, Intel Xeon).", "ωB97X-D3(BJ) relaxations of an anion, with its vibrations, and its single points in four functionals and with spin–orbit coupling, in PySCF, 2 runs (9 to 10 atoms): 236 to 441 s each on 4 vCPUs (AMD EPYC)."]}